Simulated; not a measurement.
{"film": "amorphous In–Zn oxide (In:Zn = 5:1)", "defect": "a proton", "series": "Protons in whole cells of amorphous In–Ga–Zn oxides, from film to film", "method": "Plane-wave PAW DFT in our DFT code, at the one k-point (¼, ¼, ¼) and at the film's own fixed lattice. r²SCAN found the structures, with the middle of a smooth cutoff at 330 eV in the searches and then at 540 eV. HSE06, DD-PBE0 and HISS are single points at those structures, at 510 eV. DD-PBE0 has 1/ε∞ = 0.244 of exact exchange, by the film's calculated ε∞, and HISS is a double range-separated hybrid. An even number of electrons was relaxed without spin, and then tested for a lower magnetic state in r²SCAN, but not in the hybrids. \"HSE06, relaxed\" has each structure converged again in HSE06. The search alone was at the k-point (½, ½, ½). A site is named by the metals about its O in the perfect film. The proton was relaxed from three starts on every O, and from more on the lower ones, with no anneal of the film. The hydride was relaxed in holes throughout the cell, and again about the lowest. A minimum or a hop wasn't kept if its atoms that move over 0.5 Å are 20 or more, and form a chain across the cell, and so join their own images. A glass can relax for good when it's disturbed. So at low or limiting minima the defect was undone and the film relaxed, and any gain of over 0.05 eV was added back there, and at each minimum that is nearer to that film than to the first. That test can miss a gain, so a low site may still owe some of its depth to one. It can also find a gain that a form hadn't taken, which puts that form too high. At −1, H was also searched throughout the cell as a hydroxyl beside two electrons that metals trap, mostly by drawing two metals together as the O between them made way. That search was at (¼, ¼, ¼), and passed over any form whose undoing left the glass itself lower. Each such form has its own correction for images. It had no hops, so how fast it arises is unknown. The table's energies are r²SCAN single points at 540 eV on the search's structures. An O's lowest minimum may also be one that the search for hops came upon, and the low sites were searched hardest. The cell's lowest were relaxed again at 540 eV. A linear fit of ours, of the hybrids' energies to interatomic distances, then picked any further minima of charge +1 that a hybrid might put under the lowest, and up to three of those were converged too. One was passed over if it lay in another relaxed film, or if its own or a neighbour's undoing showed a gain in r²SCAN, or by that fit one of over half its depth in a hybrid. No value is the fit's. A formation energy has the Fermi level at the same method's conduction edge, with the atoms at rest, counts O from ½O₂ and H from ½H₂, and has Kumagai and Oba's correction for a charge's images, as the mean over the cell's converged structures at that charge. The level is the Fermi level at which the lowest forms that were found at the two charges tie, wherever they lie in the cell. It's counted from that edge, so one in the gap is negative. Lengths, charges and harmonic wavenumbers are r²SCAN's. In, Ga and Zn count as bonded to O within 2.65, 2.35 and 2.5 Å, and to H within 2.45, 2.2 and 2.25. A bond to O is broken or made if it passes that by 0.15 Å on both sides.", "film's_making": "The film is modelled by 7 cubic, periodic and stoichiometric cells of 174 atoms, with no surface and no hydrogen of their own. A learned potential cooled each from a melt, at 30 K/ps from 1,900 to 700 K, at no pressure. Most compositions were cooled more slowly, but those like this one then tend to crystallise. 1 more of this film's cells was dropped for beginning to crystallise. r²SCAN relaxed the cells to zero pressure, though a cube keeps a shear stress of about 1 GPa, and aged them: it put a vacancy (neutral, and +2) or a proton at each O, or a hydride beside each metal atom, relaxed, undid that and relaxed again, and kept any form that was over 0.04 eV lower with no O–O or metal–metal bond. A wider search can still find lower ones. A sputtered or ALD film isn't made so, and its structure may differ.", "known_errors": "In six cells of different compositions, r²SCAN's search for the proton went on with more starts at every O and about 70% more hops, which lowered the lowest site in one, by 0.06 eV. An anneal by a learned potential, of 32 ps at up to 900 K, then led to a deeper site in two, by 0.12 and 0.18 eV (9 and 15% of the long-range barrier), or in all six, by up to 0.5, if changes that span the cell count. None of those cells was of lowered density. Some of a site's depth in a hybrid may be a gain of the film's that r²SCAN lacks. The remaining tests were of defects at single sites in such films. Forms in five compositions were relaxed again in cells eight times as large, in r²SCAN at the lower cutoff and with no new search. Some bare vacancies then gave their electrons to the band, and fell by 0.4 to 1.5 eV (30% of r²SCAN's gap or more), so the small cell can hold forms that a film wouldn't. They were all three neutral ones whose filled level lay within 0.3 eV of the conduction edge, three of 13 from there to 0.7, and seven of nine at +1 within 0.6, but none of 13 deeper forms. With electrons kept at the defect, 39 levels moved by 0.05 eV (root mean square; 4% of that gap), and 81 formation energies by 0.06, but 20 others, in which more than five atoms move over 0.5 Å, by 0.18 (15%). At the same structures, 16 r²SCAN levels differed in VASP by 0.04 eV, and 40 formation energies by 0.07 (root mean squares; 3 and 5% of the gap). From each method's conduction edge, 29 levels lay on average 0.57 eV higher in r²SCAN than in the RPA with G₀W₀'s edge, and 0.40 higher in HSE06 (19 and 14% of G₀W₀'s gap). DD-PBE0's and HISS's differed from the RPA's by 2 and 5% of it (root mean squares), though their gaps are 17% wider. Those tests were made before the hydroxyl was searched at −1. With about twice the starts its energy stayed within 0.05 eV at 17 of 24 sites, fell at six, by up to 0.3 eV (about 25% of r²SCAN's gap), and rose at one, by 0.4. A site then also starts from the whole cell's other minima, which lowered about one in eight, by a median of 0.3 eV and up to 1.2. Others may be missed by as much. In cells eight times as large, 20 forms with two electrons trapped beside one H were relaxed again too. Five of the nine whose filled level lay over r²SCAN's conduction edge or within 0.3 eV of it gave them to the band, but none of 11 deeper ones. With their electrons kept, their levels moved by 0.05 eV (root mean square; 3% of r²SCAN's gap). With the hydroxyl, 13 r²SCAN levels differed in VASP by 0.02 eV (2% of the gap), and 11 lay on average 0.57 eV over the RPA's, HSE06's 0.36 over, DD-PBE0's 0.04 under and HISS's 0.06 over (19, 12, 1 and 2% of G₀W₀'s gap). The correction for images puts its whole charge at the H, which by a model of two point charges lowers its level by about 0.02 eV.", "lab_check": "We found no measured thermodynamic level or formation energy of this defect in an amorphous film, so those and their trends with composition are unchecked. r²SCAN and HSE06 make H a shallow donor in crystalline ZnO, In₂O₃ and β-Ga₂O₃, as H or muonium is observed to be, while DD-PBE0 and HISS put its (+1/−1) level 0.3 eV under β-Ga₂O₃'s conduction edge. In dense amorphous InGaZnO₄ each method makes the lowest H⁺ stabler than the lowest H⁻ up to the conduction edge, in all eight cells, and in HSE06 no neutral atom was stable at any of 58 sites, as measured carriers and muons imply. A hydroxyl beside two trapped electrons, which was searched after that check, is stabler than the cell's lowest H⁺ at the edge in one of them in DD-PBE0 and HISS, and in none in r²SCAN or HSE06. With no bar set, H⁻'s filled level there (at the 50 or so sites where it stood out from the valence band) was on average 27% shallower in HSE06 than a measured state that grows with H but may be OH's, and 3 to 6% deeper in HISS and DD-PBE0. Five of hydrogen's harmonic wavenumbers in crystalline ZnO and In₂O₃ were 5.3% from measured ones in r²SCAN (root mean square, with the stretches' anharmonicity taken out), which just misses our bar of 5%. HSE06's gap of amorphous InGaZnO₄ is 21% under measured ones, and DD-PBE0's and HISS's are 8 to 9% over.", "cell": {"name": "cell 2", "atoms": "In60 Zn12 O102", "side_Å": 13.31, "film's_density_g/cm³": 6.63, "defects_per_cm³": "4e+20"}, "table_in_r²SCAN": {"columns": "the O and its metals; and at its lowest minimum, H's distances to that O and to the next in Å, the furthest move of an atom of the film in Å, and the energy. Energies are in eV, over the table's lowest.", "rows": ["72 In2Zn2 1.036 1.44 0.4 1.49", "73 In2Zn2 0.974 2.27 0.8 1.62", "74 In3Zn 0.980 2.12 0.6 0.98", "75 In3Zn 0.976 2.27 1.3 0.71", "76 In2Zn 0.969 2.73 1.2 0.53", "77 In3Zn 1.034 1.47 0.7 1.19", "78 In3Zn 0.984 1.85 0.9 0.53", "79 In3Zn 0.992 1.82 1.2 0.50", "80 In4 0.972 2.08 0.7 0.90", "81 In3 1.037 1.55 0.7 0.91", "82 In3 0.970 2.35 0.7 0.82", "83 In3Zn 1.011 1.63 0.5 1.54", "84 In4 0.997 1.62 0.7 1.37", "85 In3Zn 0.977 1.98 0.8 1.22", "86 In3Zn 0.976 2.33 0.7 0.91", "87 In4 1.043 1.52 0.8 0.91", "88 InZn2 0.986 1.81 0.8 0.35", "89 In3 0.970 2.13 0.5 0.22", "90 In3 0.972 2.31 0.7 0.27", "91 In3Zn 1.010 1.64 1.0 0.61", "92 In4 1.005 1.59 0.7 0.82", "93 In4 1.024 1.64 0.4 1.53", "94 In4 1.032 1.48 1.1 0.92", "95 In3Zn 0.998 1.73 0.8 0.81", "96 In3Zn 1.001 1.75 0.8 0.89", "97 In4 0.968 2.57 1.4 0.33", "98 In3Zn 0.976 2.29 1.2 0.39", "99 In3 0.993 1.84 0.7 0.56", "100 In2Zn2 0.974 2.01 0.7 1.04", "101 In4 1.007 1.65 1.0 0.38", "102 InZn2 0.984 2.04 0.7 0.25", "103 In4Zn 0.972 2.18 1.8 0.20", "104 In3Zn 0.986 1.96 0.9 0.65", "105 In3Zn 0.976 2.17 0.9 0.42", "106 In3Zn 0.971 2.36 0.7 1.12", "107 In3 1.004 1.61 1.4 0.72", "108 In4 0.981 2.10 1.0 0.83", "110 In3Zn 0.971 2.64 1.0 0.51", "111 In3Zn 1.005 1.57 1.1 1.29", "112 In3 0.974 2.35 0.4 0.64", "113 In3 1.003 1.67 0.7 0.69", "114 In3 0.974 2.37 0.6 0.82", "115 In3Zn 1.002 1.70 0.8 0.37", "116 In3Zn 0.995 1.68 0.7 0.66", "117 In3 0.972 2.57 0.2 0.57", "118 In3Zn 0.999 1.74 0.7 0.54", "119 In3 0.973 2.46 0.7 0.74", "120 In3Zn 0.986 1.87 0.7 1.01", "121 In4 0.972 2.05 1.1 1.20", "122 In3 1.001 1.64 0.6 0.00", "123 In3Zn 0.980 2.11 0.5 1.15", "124 InZn3 0.989 1.81 0.9 0.33", "125 In2Zn 0.976 1.95 0.7 0.06", "127 In4 0.986 1.88 0.9 0.87", "128 In4 0.987 1.75 1.1 0.78", "129 InZn2 0.965 2.68 0.3 0.25", "130 In3 0.989 2.03 0.5 0.90", "131 In3Zn 0.975 2.00 0.5 0.81", "132 In3 0.977 2.14 0.6 0.90", "133 In3 0.988 1.77 1.7 0.64", "134 In4 1.051 1.49 0.8 0.58", "135 In3Zn 0.984 1.98 0.7 0.82", "136 In4 0.999 1.79 1.1 0.60", "137 In4 1.031 1.53 1.0 0.95", "138 In2Zn 0.971 2.63 0.7 0.55", "139 In2Zn2 1.011 1.71 0.9 0.86", "140 In4 0.972 2.40 0.6 1.01", "141 In3Zn 0.976 2.01 0.6 0.51", "142 In3 1.000 1.79 0.6 0.60", "143 In3 0.985 2.00 0.7 0.11", "144 In3Zn 1.018 1.54 0.7 0.72", "145 In3Zn 0.983 1.79 1.1 0.41", "146 In4 0.975 1.96 0.6 1.05", "147 In4 1.007 1.68 1.1 1.08", "148 In4 0.981 2.25 0.8 0.59", "149 In4 0.985 1.68 0.8 0.99", "150 In4 1.031 1.49 0.8 0.98", "151 In3Zn 1.017 1.57 0.5 0.70", "152 In4 1.051 1.46 0.7 0.76", "153 In3Zn 0.973 2.40 0.9 0.92", "154 In4 1.054 1.40 0.7 1.32", "155 In3 0.969 2.35 0.3 0.88", "156 In4 0.986 1.99 0.5 1.03", "157 In4 0.981 1.86 1.1 1.42", "158 In4 0.975 2.06 0.7 0.42", "159 In3 0.972 2.83 0.7 0.35", "160 In4 1.019 1.61 0.6 0.65", "161 In3 1.010 1.53 1.1 0.41", "162 In4 0.997 1.70 1.5 0.80", "163 In4 0.977 2.14 1.1 0.82", "164 In3 0.968 2.29 0.7 0.91", "165 In4 0.970 2.19 0.6 1.10", "166 In3Zn 0.976 2.22 1.4 0.94", "167 In2Zn 0.981 1.99 0.6 0.42", "168 In3 0.994 1.79 0.7 0.50", "169 In4 1.014 1.51 0.7 0.86", "170 In4 1.021 1.70 0.9 0.79", "171 In4 1.023 1.56 0.7 0.82", "172 In4 0.971 2.25 1.0 0.82", "173 In4 1.025 1.51 0.8 0.81"], "mean_eV": 0.76, "standard_deviation_eV": 0.33, "mean_by_metals_eV": {"InZn2": "0.28 at 3 sites", "In2Zn": "0.39 at 4 sites", "In3": "0.60 at 22 sites", "In3Zn": "0.79 at 30 sites", "In4": "0.89 at 35 sites", "In2Zn2": "1.25 at 4 sites"}}, "O_on_which_no_minimum_was_kept": {"In4": 1, "In3": 1}, "cell's_gap_eV": {"r²SCAN": 0.89, "HSE06": 1.91, "DD-PBE0": 2.54, "HISS": 2.81, "HSE06, relaxed": 1.98}, "lowest_at_charge_+1": [{"site": "O 122 (In3)", "its_metals_in_the_perfect_film_(and_how_many_O_each_has)": "In at 2.06 Å (6 O), In at 2.07 Å (5 O), In at 2.27 Å (6 O)", "hydrogen_is": "a hydroxyl", "hydrogen": [{"nearest_O_Å": 1.001, "next_O_Å": 1.64, "between_those_O_Å": 2.64, "nearest_O's_metals": "In at 2.16 Å (5 O), In at 2.17 Å (6 O)", "Bader_charge_e": 0.62}], "H's_wavenumbers_cm⁻¹": [3006, 1189, 983], "film's_change": {"furthest_move": "O by 0.60 Å", "move_over_0.5_Å": "1 O", "bonds_broken": "2 In–O", "bonds_made": "2 In–O"}, "atoms_within_3.5_Å_xyz": "H 0.00 0.00 0.00; O -0.66 -0.14 -0.74; O 0.96 0.34 1.29; In -0.51 1.69 -1.88; In -2.43 -0.84 0.32; In -0.38 1.91 1.98; O -1.06 2.60 0.02; In 1.28 -1.42 -2.11; O 1.23 -2.57 -0.42; In 0.49 -1.08 2.74; O 1.03 0.53 -2.79; O -2.31 0.92 1.74; O -1.46 -1.66 2.18", "formation_energy_eV": {"r²SCAN": -1.7, "HSE06": -1.62, "DD-PBE0": -1.34, "HISS": -1.36, "HSE06, relaxed": -1.55}}, {"site": "O 125 (In2Zn)", "its_metals_in_the_perfect_film_(and_how_many_O_each_has)": "Zn at 1.95 Å (4 O), In at 2.06 Å (5 O), In at 2.13 Å (6 O)", "hydrogen_is": "a hydroxyl", "hydrogen": [{"nearest_O_Å": 0.975, "next_O_Å": 1.95, "between_those_O_Å": 2.62, "nearest_O's_metals": "Zn at 2.05 Å (4 O), In at 2.23 Å (6 O), In at 2.23 Å (5 O)", "Bader_charge_e": 0.6}], "H's_wavenumbers_cm⁻¹": [3570, 1024, 668], "film's_change": {"furthest_move": "O by 0.68 Å", "move_over_0.5_Å": "2 O", "bonds_made": "1 In–O"}, "atoms_within_3.5_Å_xyz": "H 0.00 0.00 0.00; O -0.01 0.84 0.49; O -0.82 -1.64 0.65; In -1.65 -0.04 1.73; Zn -0.51 2.42 -0.72; In 2.14 1.38 0.64; O -2.33 -0.32 -1.46; O -0.37 1.65 -2.40; In -1.56 -2.25 -1.23; O 3.06 -0.58 0.61; O 2.79 1.28 -1.45; O 1.74 1.04 2.76; O 1.88 -1.67 -2.43", "formation_energy_eV": {"r²SCAN": -1.64, "HSE06": -1.55, "DD-PBE0": -1.27, "HISS": -1.28, "HSE06, relaxed": -1.48}}], "lowest_H⁻_at_charge_−1,_from_180_starts": [{"hydrogen_is": "H on metal", "hydrogen": [{"nearest_O_Å": 2.652, "its_metals": "Zn at 1.78 Å (3 O), In at 1.88 Å (5 O)", "Bader_charge_e": -0.43}], "H's_wavenumbers_cm⁻¹": [1275, 1075, 582], "film's_change": {"furthest_move": "O by 2.33 Å", "move_over_0.5_Å": "3 O", "bonds_broken": "3 In–O and 1 Zn–O", "bonds_made": "4 In–O"}, "atoms_within_3.5_Å_xyz": "H 0.00 0.00 0.00; Zn -0.35 -1.10 1.36; In -0.41 1.66 0.80; Zn -1.41 -0.11 -1.97; O -0.32 0.41 2.60; O 0.27 0.69 -2.63; O -2.25 -1.55 -0.90; O -2.58 1.37 0.03; O 0.19 -2.81 0.95; O -2.24 -1.32 1.99; Zn -0.91 -3.07 -0.67; O 2.68 1.78 -0.66; O -0.49 3.19 -0.81; O 1.24 2.78 1.42", "formation_energy_eV": {"r²SCAN": 1.29, "HSE06": 1.25, "DD-PBE0": 0.95, "HISS": 0.79, "HSE06, relaxed": 1.2}}, {"hydrogen_is": "H on metal", "hydrogen": [{"nearest_O_Å": 2.517, "its_metals": "Zn at 1.67 Å (4 O), In at 2.02 Å (5 O)", "Bader_charge_e": -0.45}], "H's_wavenumbers_cm⁻¹": [1505, 709, 552], "film's_change": {"furthest_move": "O by 1.03 Å", "move_over_0.5_Å": "1 O", "bonds_broken": "1 In–O", "bonds_made": "2 In–O"}, "atoms_within_3.5_Å_xyz": "H 0.00 0.00 0.00; Zn -0.79 -1.45 0.22; In 0.52 1.92 -0.35; O -1.54 1.72 -1.00; O -0.09 -1.78 2.15; O 2.28 -0.30 -1.77; O -0.35 2.42 1.62; O -1.73 -1.51 -1.84; O 2.35 1.66 0.63; O 0.40 -2.86 -0.64; In -1.61 0.51 -2.66; In -2.64 1.81 1.08", "formation_energy_eV": {"r²SCAN": 1.3, "HSE06": 1.2, "DD-PBE0": 0.92, "HISS": 0.74, "HSE06, relaxed": 1.17}}], "level_(+1/−1)_with_H⁻_alone_at_−1,_from_the_conduction_edge_eV": {"r²SCAN": 1.49, "HSE06": 1.41, "DD-PBE0": 1.13, "HISS": 1.05, "HSE06, relaxed": 1.36}, "methods_agree_on_its_sign": true, "lowest_hydroxyls_beside_two_trapped_electrons_at_charge_−1,_from_399_starts": [{"hydrogen_is": "a hydroxyl", "hydrogen": [{"nearest_O_Å": 0.976, "next_O_Å": 1.86, "between_those_O_Å": 2.64, "nearest_O's_metals": "In at 2.18 Å (5 O), In at 2.42 Å (5 O), In at 2.46 Å (5 O)", "Bader_charge_e": 0.57}], "trapped_electrons": {"of_the_highest_filled_level": "In with 5 O has 19% (and gains 0.59 e), In with 5 O has 13% (and gains 0.36 e)", "closest_of_those_metals": "In–In at 2.96 Å, against 3.41 in the perfect film"}, "H's_wavenumbers_cm⁻¹": [3506, 936, 846], "film's_change": {"furthest_move": "O by 1.75 Å", "move_over_0.5_Å": "4 O, 1 Zn and 1 In", "bonds_broken": "2 In–O and 1 Zn–O", "bonds_made": "3 In–O and 1 Zn–O"}, "atoms_within_3.5_Å_xyz": "H 0.00 0.00 0.00; O 0.20 0.47 0.83; O 0.80 -0.08 -1.68; In 2.21 0.91 -0.43; O -1.50 -1.72 -1.14; In -0.80 2.41 0.70; In -0.52 -1.26 2.42; In -2.78 -0.21 -0.65; In 0.56 -2.16 -1.80; In -0.43 1.27 -2.67; O -2.62 1.37 0.61; O -0.16 2.83 -1.30; O 3.03 -0.20 1.04", "formation_energy_eV": {"r²SCAN": 0.67, "HSE06": 0.49, "DD-PBE0": 0.23, "HISS": 0.24, "HSE06, relaxed": 0.28}, "notes": ["Here, in r²SCAN, the highest filled level lies over the conduction edge or within 0.3 eV of it, so in a larger cell the band may take its electrons.", "Converging it again in HSE06 moved an atom by 0.8 Å, to another structure, whose energy is the one given."]}, {"hydrogen_is": "a hydroxyl", "hydrogen": [{"nearest_O_Å": 1.006, "next_O_Å": 1.55, "between_those_O_Å": 2.51, "nearest_O's_metals": "Zn at 1.99 Å (4 O), In at 2.19 Å (6 O), In at 2.45 Å (6 O)", "Bader_charge_e": 0.63}], "trapped_electrons": {"of_the_highest_filled_level": "In with 4 O has 18% (and gains 0.57 e), In with 5 O has 14% (and gains 0.46 e)", "closest_of_those_metals": "In–In at 2.91 Å, against 3.40 in the perfect film"}, "H's_wavenumbers_cm⁻¹": [2887, 1136, 998], "film's_change": {"furthest_move": "O by 2.80 Å", "move_over_0.5_Å": "2 O", "bonds_broken": "2 In–O", "bonds_made": "4 In–O"}, "atoms_within_3.5_Å_xyz": "H 0.00 0.00 0.00; O -0.89 0.34 0.32; O 1.35 -0.01 -0.76; Zn -2.08 -1.03 1.14; In -0.48 2.48 0.57; O 1.36 2.07 1.55; In 0.81 1.33 -2.51; In 2.81 0.80 0.47; In -2.42 0.77 -1.55; In 1.70 -1.86 -1.61; O -2.69 -1.29 -0.82; O 0.43 2.92 -1.28; O -1.12 0.46 -3.12; O -1.11 -1.33 2.89; O -2.64 2.18 -0.05", "formation_energy_eV": {"r²SCAN": 0.85, "HSE06": 0.62, "DD-PBE0": 0.35, "HISS": 0.34, "HSE06, relaxed": 0.59}, "notes": ["Here, in r²SCAN, the highest filled level lies over the conduction edge or within 0.3 eV of it, so in a larger cell the band may take its electrons.", "The film doesn't go back once this form is undone, but in r²SCAN stays 1.58 eV over where it began, which could hide a gain of its own."]}], "that_level_with_the_lower_of_H⁻_and_a_hydroxyl_beside_two_trapped_electrons_eV": {"r²SCAN": 1.19, "HSE06": 1.05, "DD-PBE0": 0.78, "HISS": 0.8, "HSE06, relaxed": 0.91}, "methods_agree_on_that_one's_sign": true, "note_on_it": "In r²SCAN it rests on a shallow trap, whose electrons the band may take in a larger cell.", "notes": ["In the search, the defect was undone at 50 minima of charge +1, and the film gained under 0.05 eV at each.", "Of the minima that the fit picked, 1 was passed over for a likely gain of the film's, which wasn't added back."], "run_times": ["rough r²SCAN relaxations of a search, in our DFT code, 186 runs (174 to 175 atoms): 150 to 2,969 s each on 4 vCPUs (AMD EPYC, Intel Xeon).", "r²SCAN single points at the search's sites, with the search for lower states, in our DFT code, 5 runs (175 atoms): 1,559 to 4,292 s each on 8 vCPUs (AMD EPYC, Intel Xeon).", "r²SCAN relaxation and single point, in our DFT code, 16 runs (174 to 175 atoms): 186 to 846 s each on 8 vCPUs (AMD EPYC, AMD EPYC 9755, Intel Xeon).", "single points in HSE06, DD-PBE0, HISS, with the search for lower states, in our DFT code, 14 runs (175 atoms): 40 to 63 s each on one H100.", "HSE06 relaxation and single point, in our DFT code, 7 runs (175 atoms): 24 to 39 s each on one H100.", "single points in HSE06, DD-PBE0, HISS, with the search for lower states, in our DFT code, 10 runs (174 to 175 atoms): 875 to 2,574 s each on 16 vCPUs (AMD EPYC, Intel Xeon).", "HSE06 relaxation and single point, in our DFT code, 7 runs (174 to 175 atoms): 537 to 3,370 s each on 16 vCPUs (AMD EPYC, Intel Xeon).", "rough r²SCAN relaxations of a search, in our DFT code (174 atoms): 39 s on 8 vCPUs (AMD EPYC).", "single points in r²SCAN, HSE06, DD-PBE0, HISS, with the search for lower states, in our DFT code (174 atoms): 3,506 s on 32 vCPUs (AMD EPYC).", "single points in HSE06, with the search for lower states, in our DFT code (174 atoms): 49 s on one H100.", "the whole cell's rough r²SCAN force constants, by finite differences, in our DFT code, 13 runs (175 atoms): 7,524 to 26,719 s each on 4 vCPUs (AMD EPYC, Intel Xeon).", "the whole cell's rough r²SCAN force constants, by finite differences, in our DFT code (175 atoms): 5,593 s on 16 vCPUs (AMD EPYC 9755).", "r²SCAN saddle search and single point, in our DFT code, 10 runs (175 atoms): 218 to 797 s each on 8 vCPUs (AMD EPYC, AMD EPYC 9755, Intel Xeon).", "HSE06 saddle search and single point, in our DFT code, 6 runs (175 atoms): 31 to 69 s each on one H100.", "HSE06 saddle search and single point, in our DFT code, 4 runs (175 atoms): 2,332 to 3,255 s each on 16 vCPUs (Intel Xeon).", "the whole cell's rough r²SCAN force constants, by finite differences, in our DFT code, 3 runs (175 atoms): 147 to 201 s each on one H100.", "the molecule H₂ in each method, in our DFT code (2 atoms): 63 s on one H200.", "r²SCAN force constants by finite differences, in our DFT code, 11 runs (175 atoms): 210 to 1,237 s each on 8 vCPUs (AMD EPYC, AMD EPYC 9755, Intel Xeon)."]}